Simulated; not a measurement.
{"formula": "GdVO3", "space_group": "Pnma", "property": "shifts of the vibrations at Γ with pressure", "method": {"name": "harmonic modes at Γ, from force constants by displacements in r²SCAN+U, in cells with 2% less and more volume, with the shape and atoms relaxed, in the same magnetic order", "program": "The DFT code, with our own scripts for the modes and their slopes", "known_error": "We haven't tested a magnet's slopes against measurement, but in 14 insulators without moments, half of 62 measured slopes, all under 10 cm⁻¹ per GPa, were met within 0.4."}, "notes": ["A Grüneisen parameter is −d ln ν/d ln V, and a slope is that times the frequency over the bulk modulus, both at zero pressure and 0 K.", "In our tests, two codes' Grüneisen parameters differed by up to 0.15 for lines above 170 cm⁻¹, and mostly by up to 0.4 for those from 90 to 150, and none under 90 was compared. For a line near 90 cm⁻¹ that pressure softens fast, they were −5.9 and −4.4.", "Polar modes are taken at their transverse frequencies.", "The remaining notes are on the crystal's structure and ground state.", "In our tests on oxides, the gap in r²SCAN with a U missed measured ones by 0.5 eV on average, and was about as often too wide as too narrow.", "r²SCAN+U can choose the wrong magnetic order, or give one to a crystal that really has none."], "structure": {"cell": {"a": 5.701, "b": 7.59, "c": 5.331}, "sites": [["Gd", "4c", 0.0675, 0.25, 0.4822], ["V", "4a", 0, 0, 0], ["O", "4c", 0.4626, 0.25, 0.6054], ["O", "8d", 0.1918, 0.5531, 0.6988]], "relaxed_in": "r²SCAN+U (U = 1 eV on V)", "starting_structure": "a calculated one from the Materials Project"}, "values": {"highest_mode_slope_cm-1_per_GPa": 4.6, "highest_mode_gruneisen_parameter": 1.36, "least_gruneisen_parameter_of_modes_from_50_cm-1": 0.62, "modes": [{"frequency_cm-1": 91, "symmetry": "Au", "allowed_in": "neither Raman nor infrared", "gruneisen_parameter": 2.0, "slope_cm-1_per_GPa": 0.9, "kinetic_energy_and_motion": "Gd 94%"}, {"frequency_cm-1": 107, "symmetry": "B2g", "allowed_in": "Raman", "gruneisen_parameter": 1.2, "slope_cm-1_per_GPa": 0.7, "kinetic_energy_and_motion": "Gd 98%"}, {"frequency_cm-1": 110, "symmetry": "B3u", "allowed_in": "infrared", "gruneisen_parameter": 1.8, "slope_cm-1_per_GPa": 1.0, "kinetic_energy_and_motion": "Gd 85%"}, {"frequency_cm-1": 111, "symmetry": "Ag", "allowed_in": "Raman", "gruneisen_parameter": 1.0, "slope_cm-1_per_GPa": 0.6, "kinetic_energy_and_motion": "Gd 97%"}, {"frequency_cm-1": 123, "symmetry": "B1u", "allowed_in": "infrared", "gruneisen_parameter": 1.5, "slope_cm-1_per_GPa": 0.9, "kinetic_energy_and_motion": "Gd 86%"}, {"frequency_cm-1": 126, "symmetry": "B3g", "allowed_in": "Raman", "gruneisen_parameter": 2.3, "slope_cm-1_per_GPa": 1.5, "kinetic_energy_and_motion": "Gd 98%"}, {"frequency_cm-1": 135, "symmetry": "Ag", "allowed_in": "Raman", "gruneisen_parameter": 2.0, "slope_cm-1_per_GPa": 1.4, "kinetic_energy_and_motion": "Gd 93%"}, {"frequency_cm-1": 152, "symmetry": "B1g", "allowed_in": "Raman", "gruneisen_parameter": 1.8, "slope_cm-1_per_GPa": 1.4, "kinetic_energy_and_motion": "Gd 90%"}, {"frequency_cm-1": 160, "symmetry": "B2g", "allowed_in": "Raman", "gruneisen_parameter": 1.2, "slope_cm-1_per_GPa": 1.0, "kinetic_energy_and_motion": "Gd 98%"}, {"frequency_cm-1": 166, "symmetry": "B2u", "allowed_in": "infrared", "gruneisen_parameter": 2.9, "slope_cm-1_per_GPa": 2.5, "kinetic_energy_and_motion": "O 38%, Gd 35%, V 27%"}, {"frequency_cm-1": 182, "symmetry": "B1u", "allowed_in": "infrared", "gruneisen_parameter": 2.23, "slope_cm-1_per_GPa": 2.1, "kinetic_energy_and_motion": "O 36%, Gd 35%, V 29%"}, {"frequency_cm-1": 184, "symmetry": "Au", "allowed_in": "neither Raman nor infrared", "gruneisen_parameter": 1.38, "slope_cm-1_per_GPa": 1.3, "kinetic_energy_and_motion": "V 53%, O 43%"}, {"frequency_cm-1": 191, "symmetry": "B2u", "allowed_in": "infrared", "gruneisen_parameter": 0.94, "slope_cm-1_per_GPa": 0.9, "kinetic_energy_and_motion": "V 71%, O 28%"}, {"frequency_cm-1": 199, "symmetry": "B3u", "allowed_in": "infrared", "gruneisen_parameter": 1.7, "slope_cm-1_per_GPa": 1.7, "kinetic_energy_and_motion": "V 42%, Gd 37%, O 21%"}, {"frequency_cm-1": 231, "symmetry": "Au", "allowed_in": "neither Raman nor infrared", "gruneisen_parameter": 0.62, "slope_cm-1_per_GPa": 0.7, "kinetic_energy_and_motion": "V 88%"}, {"frequency_cm-1": 251, "symmetry": "B1g", "allowed_in": "Raman", "gruneisen_parameter": 1.36, "slope_cm-1_per_GPa": 1.8, "kinetic_energy_and_motion": "O 97%"}, {"frequency_cm-1": 265, "symmetry": "Ag", "allowed_in": "Raman", "gruneisen_parameter": 1.45, "slope_cm-1_per_GPa": 2.0, "kinetic_energy_and_motion": "O 93%"}, {"frequency_cm-1": 275, "symmetry": "Au", "allowed_in": "neither Raman nor infrared", "gruneisen_parameter": 1.5, "slope_cm-1_per_GPa": 2.1, "kinetic_energy_and_motion": "O 71%, V 29%"}, {"frequency_cm-1": 280, "symmetry": "B3u", "allowed_in": "infrared", "gruneisen_parameter": 1.88, "slope_cm-1_per_GPa": 2.7, "kinetic_energy_and_motion": "V 61%, O 38%"}, {"frequency_cm-1": 295, "symmetry": "B2g", "allowed_in": "Raman", "gruneisen_parameter": 0.9, "slope_cm-1_per_GPa": 1.4, "kinetic_energy_and_motion": "O 98%"}, {"frequency_cm-1": 301, "symmetry": "B1u", "allowed_in": "infrared", "gruneisen_parameter": 2.17, "slope_cm-1_per_GPa": 3.4, "kinetic_energy_and_motion": "V 69%, O 24%"}, {"frequency_cm-1": 313, "symmetry": "B3u", "allowed_in": "infrared", "gruneisen_parameter": 1.29, "slope_cm-1_per_GPa": 2.1, "kinetic_energy_and_motion": "O 49%, V 39%"}, {"frequency_cm-1": 317, "symmetry": "B3g", "allowed_in": "Raman", "gruneisen_parameter": 0.91, "slope_cm-1_per_GPa": 1.5, "kinetic_energy_and_motion": "O 98%"}, {"frequency_cm-1": 321, "symmetry": "B1u", "allowed_in": "infrared", "gruneisen_parameter": 0.72, "slope_cm-1_per_GPa": 1.2, "kinetic_energy_and_motion": "O 71%, V 26%"}, {"frequency_cm-1": 328, "symmetry": "Ag", "allowed_in": "Raman", "gruneisen_parameter": 0.69, "slope_cm-1_per_GPa": 1.2, "kinetic_energy_and_motion": "O 100%"}, {"frequency_cm-1": 328, "symmetry": "B2u", "allowed_in": "infrared", "gruneisen_parameter": 1.56, "slope_cm-1_per_GPa": 2.6, "kinetic_energy_and_motion": "V 68%, O 32%"}, {"frequency_cm-1": 334, "symmetry": "B2u", "allowed_in": "infrared", "gruneisen_parameter": 0.86, "slope_cm-1_per_GPa": 1.5, "kinetic_energy_and_motion": "V 75%, O 23%"}, {"frequency_cm-1": 347, "symmetry": "Au", "allowed_in": "neither Raman nor infrared", "gruneisen_parameter": 1.53, "slope_cm-1_per_GPa": 2.7, "kinetic_energy_and_motion": "V 86%"}, {"frequency_cm-1": 351, "symmetry": "B2g", "allowed_in": "Raman", "gruneisen_parameter": 1.06, "slope_cm-1_per_GPa": 1.9, "kinetic_energy_and_motion": "O 98%"}, {"frequency_cm-1": 352, "symmetry": "B1u", "allowed_in": "infrared", "gruneisen_parameter": 0.65, "slope_cm-1_per_GPa": 1.2, "kinetic_energy_and_motion": "O 54%, V 42%"}, {"frequency_cm-1": 353, "symmetry": "B3u", "allowed_in": "infrared", "gruneisen_parameter": 1.01, "slope_cm-1_per_GPa": 1.8, "kinetic_energy_and_motion": "O 75%, V 22%"}, {"frequency_cm-1": 374, "symmetry": "B1g", "allowed_in": "Raman", "gruneisen_parameter": 1.58, "slope_cm-1_per_GPa": 3.0, "kinetic_energy_and_motion": "O 96%"}, {"frequency_cm-1": 394, "symmetry": "Ag", "allowed_in": "Raman", "gruneisen_parameter": 1.31, "slope_cm-1_per_GPa": 2.7, "kinetic_energy_and_motion": "O 98%"}, {"frequency_cm-1": 405, "symmetry": "Au", "allowed_in": "neither Raman nor infrared", "gruneisen_parameter": 1.3, "slope_cm-1_per_GPa": 2.7, "kinetic_energy_and_motion": "O 78%, V 20%"}, {"frequency_cm-1": 407, "symmetry": "B3u", "allowed_in": "infrared", "gruneisen_parameter": 1.51, "slope_cm-1_per_GPa": 3.2, "kinetic_energy_and_motion": "O 59%, V 41%"}, {"frequency_cm-1": 412, "symmetry": "B1u", "allowed_in": "infrared", "gruneisen_parameter": 1.57, "slope_cm-1_per_GPa": 3.3, "kinetic_energy_and_motion": "V 63%, O 35%; stretches V–O"}, {"frequency_cm-1": 423, "symmetry": "B2u", "allowed_in": "infrared", "gruneisen_parameter": 1.7, "slope_cm-1_per_GPa": 3.7, "kinetic_energy_and_motion": "O 75%, V 24%"}, {"frequency_cm-1": 431, "symmetry": "B1u", "allowed_in": "infrared", "gruneisen_parameter": 1.27, "slope_cm-1_per_GPa": 2.8, "kinetic_energy_and_motion": "O 70%, V 29%; stretches V–O"}, {"frequency_cm-1": 439, "symmetry": "B3u", "allowed_in": "infrared", "gruneisen_parameter": 1.11, "slope_cm-1_per_GPa": 2.5, "kinetic_energy_and_motion": "O 66%, V 32%; stretches V–O"}, {"frequency_cm-1": 448, "symmetry": "B3g", "allowed_in": "Raman", "gruneisen_parameter": 1.19, "slope_cm-1_per_GPa": 2.8, "kinetic_energy_and_motion": "O 100%"}, {"frequency_cm-1": 476, "symmetry": "B2g", "allowed_in": "Raman", "gruneisen_parameter": 1.09, "slope_cm-1_per_GPa": 2.7, "kinetic_energy_and_motion": "O 99%"}, {"frequency_cm-1": 477, "symmetry": "Ag", "allowed_in": "Raman", "gruneisen_parameter": 1.15, "slope_cm-1_per_GPa": 2.8, "kinetic_energy_and_motion": "O 100%"}, {"frequency_cm-1": 486, "symmetry": "B2u", "allowed_in": "infrared", "gruneisen_parameter": 2.38, "slope_cm-1_per_GPa": 5.9, "kinetic_energy_and_motion": "O 91%; stretches V–O"}, {"frequency_cm-1": 506, "symmetry": "B1u", "allowed_in": "infrared", "gruneisen_parameter": 0.96, "slope_cm-1_per_GPa": 2.5, "kinetic_energy_and_motion": "O 97%"}, {"frequency_cm-1": 511, "symmetry": "Au", "allowed_in": "neither Raman nor infrared", "gruneisen_parameter": 2.08, "slope_cm-1_per_GPa": 5.5, "kinetic_energy_and_motion": "O 88%; stretches V–O"}, {"frequency_cm-1": 516, "symmetry": "B3u", "allowed_in": "infrared", "gruneisen_parameter": 1.9, "slope_cm-1_per_GPa": 5.0, "kinetic_energy_and_motion": "O 94%; stretches V–O"}, {"frequency_cm-1": 520, "symmetry": "B3g", "allowed_in": "Raman", "gruneisen_parameter": 2.2, "slope_cm-1_per_GPa": 5.9, "kinetic_energy_and_motion": "O 100%; stretches V–O"}, {"frequency_cm-1": 520, "symmetry": "Au", "allowed_in": "neither Raman nor infrared", "gruneisen_parameter": 2.49, "slope_cm-1_per_GPa": 6.7, "kinetic_energy_and_motion": "O 91%; stretches V–O"}, {"frequency_cm-1": 521, "symmetry": "B1g", "allowed_in": "Raman", "gruneisen_parameter": 1.98, "slope_cm-1_per_GPa": 5.3, "kinetic_energy_and_motion": "O 99%; stretches V–O"}, {"frequency_cm-1": 524, "symmetry": "B2g", "allowed_in": "Raman", "gruneisen_parameter": 0.91, "slope_cm-1_per_GPa": 2.5, "kinetic_energy_and_motion": "O 100%"}, {"frequency_cm-1": 534, "symmetry": "Ag", "allowed_in": "Raman", "gruneisen_parameter": 1.75, "slope_cm-1_per_GPa": 4.8, "kinetic_energy_and_motion": "O 100%; stretches V–O"}, {"frequency_cm-1": 538, "symmetry": "B1u", "allowed_in": "infrared", "gruneisen_parameter": 1.56, "slope_cm-1_per_GPa": 4.3, "kinetic_energy_and_motion": "O 91%; stretches V–O"}, {"frequency_cm-1": 540, "symmetry": "B2u", "allowed_in": "infrared", "gruneisen_parameter": 2.23, "slope_cm-1_per_GPa": 6.2, "kinetic_energy_and_motion": "O 93%; stretches V–O"}, {"frequency_cm-1": 553, "symmetry": "B3u", "allowed_in": "infrared", "gruneisen_parameter": 0.92, "slope_cm-1_per_GPa": 2.6, "kinetic_energy_and_motion": "O 75%, V 25%"}, {"frequency_cm-1": 627, "symmetry": "B2g", "allowed_in": "Raman", "gruneisen_parameter": 1.23, "slope_cm-1_per_GPa": 4.0, "kinetic_energy_and_motion": "O 100%; stretches V–O"}, {"frequency_cm-1": 659, "symmetry": "B1g", "allowed_in": "Raman", "gruneisen_parameter": 1.57, "slope_cm-1_per_GPa": 5.3, "kinetic_energy_and_motion": "O 99%; stretches V–O"}, {"frequency_cm-1": 661, "symmetry": "B3g", "allowed_in": "Raman", "gruneisen_parameter": 1.36, "slope_cm-1_per_GPa": 4.6, "kinetic_energy_and_motion": "O 100%; stretches V–O"}], "bulk_modulus_GPa": 195, "percent_change_of_axes_for_1_percent_of_volume": {"a": 0.32, "b": 0.33, "c": 0.35}}, "ground_state": {"method": "r²SCAN+U", "program": "dft", "energy_above_hull_meV_per_atom": 0, "magnetic_order": "ferrimagnetic"}, "notes_on_the_results": {"notes": ["A separate calculation of its harmonic spectrum, by frozen waves, found no imaginary mode at its own wavevectors."]}, "run_times": {"this_property": ["r²SCAN+U relaxation in a fixed cell, 6 runs (20 atoms, 180 k-points, spin-polarised): from 24 s (1 step) to 73 s (5 steps) on 16 vCPUs (AMD EPYC), summing to 4.8 min.", "r²SCAN+U finite-difference Γ-point phonons with their ground state, 3 runs (20 atoms, 96 k-points, spin-polarised): 14 to 17 min each on 16 vCPUs (AMD EPYC), summing to 46 min.", "Together these used 13 vCPU-hours."]}}